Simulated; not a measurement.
{"formula": "KBaGdWO6", "space_group": "F-43m", "property": "relaxed structure and formation energy", "method": {"name": "r²SCAN", "program": "dft", "known_error": "On oxides and halides in our tests, it missed measured formation enthalpies by 0.07 eV per atom and volumes by 1% on average. Its competing phases and elements may have used any of our builds. Put on one zero, their energies agreed within 0.13 meV per atom in nine of ten, but about one magnetic run in fifty ended in another state."}, "notes": ["A learned potential took the relaxation's first steps, and DFT finished it. No distortion of lower symmetry was looked for, except any that an order of spins or orbitals brings, so the crystal may be unstable against one.", "The values with spin–orbit coupling rest on a further run, with no atom moved and the spins started along c. All the others leave it out.", "The hull is built from a list of measured and predicted phases of these elements, in the same method. Most of those were relaxed by a learned potential and then loosely by DFT, which in a few left the potential's cell as it was.", "In our tests the cohesive energies of 22 transition metals missed by 0.4 eV per atom on average, and a compound carries its elements' errors in proportion.", "The relaxed crystal is itself among the listed phases, one from the Materials Project.", "The gap in r²SCAN is typically 20 to 30% too narrow, by our tests.", "r²SCAN can choose the wrong magnetic order, or give one to a crystal that really has none."], "caution": "Some of these results are doubtful; see the notes after them.", "values": {"formation_energy_eV_per_atom": -2.946, "energy_above_hull_meV_per_atom": 1, "cohesive_energy_eV_per_atom": 6.14, "band_gap_eV": 2.9, "gap_is_direct": false, "least_direct_gap_eV": 2.94, "density_g_per_cm3": 6.87, "volume_Å3_per_atom": 14.83, "magnetic_order": "ferromagnetic", "kind_of_order_is_decided_in_this_method": false, "net_moment_μB_per_formula_unit": 7.0, "formation_energy_with_spin_orbit_eV_per_atom": -2.941, "band_gap_with_spin_orbit_eV": 2.88, "dimensions_of_bonding": 3, "is_polar": false, "nearest_neighbours_Å": {"W–O": 1.92, "Gd–O": 2.28, "Ba–O": 2.98, "K–O": 2.98}, "neighbours": {"K": "12 O at 2.98 Å [KO₁₂ cuboctahedron]", "Ba": "12 O at 2.98 Å [BaO₁₂ cuboctahedron]", "Gd": "6 O at 2.28 Å [GdO₆ octahedron]", "W": "6 O at 1.92 Å [WO₆ octahedron]", "O": "1 W at 1.92 Å, 1 Gd at 2.28 Å, 2 Ba at 2.98 Å and 2 K at 2.98 Å"}, "shortest_distances_of_other_pairs_Å": {"K–Gd": 3.64, "K–W": 3.64, "Ba–Gd": 3.64, "Ba–W": 3.64}, "lowest_mixture_of_other_formulas": [{"formula": "Ba6Gd2W3O18", "space_group": "R-3m", "share_of_atoms": 0.483, "formation_energy_eV_per_atom": -3.097, "structure_is_by_analogy": true}, {"formula": "K2WO4", "space_group": "C2/m", "share_of_atoms": 0.35, "formation_energy_eV_per_atom": -2.372, "structure_is_from": "the Materials Project"}, {"formula": "Gd2O3", "space_group": "Ia-3", "share_of_atoms": 0.167, "formation_energy_eV_per_atom": -3.722, "structure_is_from": "the Materials Project"}], "energy_above_that_mixture_meV_per_atom": 1}, "structure": {"cell": {"a": 8.402}, "sites": [["K", "4a", 0, 0, 0], ["Ba", "4b", 0.5, 0.5, 0.5], ["Gd", "4c", 0.25, 0.25, 0.25], ["W", "4d", 0.75, 0.75, 0.75], ["O", "24g", 0.5209, 0.25, 0.25]], "relaxed_in": "r²SCAN", "before_relaxation": {"source": "a calculated one from the Materials Project", "space_group": "F-43m", "cell": {"a": 8.513}, "sites": [["K", "4a", 0, 0, 0], ["Ba", "4b", 0.5, 0.5, 0.5], ["Gd", "4c", 0.25, 0.25, 0.25], ["W", "4d", 0.75, 0.75, 0.75], ["O", "24g", 0.5195, 0.25, 0.25]]}}, "notes_on_the_results": {"notes": ["The lowest orders that were compared lie within 1 meV per magnetic atom of each other, so in this method the crystal would order only below about 10 K, if at all, unless other pairs of spins couple more strongly.", "Through its 12 O, Ba shares faces with 4 Gd and 4 W, and corners with 12 Ba. Through its 6 O, Gd shares faces with 4 Ba, and corners with 6 W. Through its 6 O, W shares faces with 4 Ba, and corners with 6 Gd. That count leaves out K.", "The formation energy is relative to bcc K, bcc Ba, ferromagnetic hcp Gd, bcc W and O₂ molecules.", "Another structure of this formula, one from the Materials Project in space group P4_2/mmc, lies 2 meV per atom below the crystal, which counts as a tie, and has nearly the same volume.", "The magnetic order is undecided, since the lowest states are too close to rank with confidence.", "The gap depends on the order: in r²SCAN and on the same k-points, another state, with opposed spins and no net moment, has a gap that is 0.08 eV wider.", "The band gap is indirect, from Γ to X. Both edges of the gap belong to the majority spin. The least direct gap within one spin lies at X."]}, "run_times": {"relaxation_and_ground_state": ["r²SCAN single point, 7 runs (spin-polarised): from 8 s (10 atoms, 4×4×4 k-mesh, light settings) to 52 s (20 atoms, 256 k-points) on 4 vCPUs, summing to 2.2 min.", "r²SCAN relaxation (10 atoms, 4×4×4 k-mesh, spin-polarised, 5 steps): 9 s on 4 vCPUs (Intel Xeon 6975P-C).", "r²SCAN single point with band energies, 3 runs (10 atoms, spin-polarised): from 19 s (4×4×4 k-mesh, bands at 7 k-points) to 50 s (8×8×8 k-mesh, bands at 32 k-points) on 4 vCPUs (Intel Xeon), summing to 90 s.", "r²SCAN+SOC single point with band energies (10 atoms, 4×4×4 k-mesh, bands at 7 k-points): 73 s on 4 vCPUs (Intel Xeon 6975P-C).", "Together these used 20 vCPU-minutes."]}}